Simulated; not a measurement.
{"formula": "CaCO3", "space_group": "P321", "property": "dielectric response", "method": {"name": "r²SCAN perturbation theory, at 0 K", "program": "dft", "known_error": "In our tests against measurements, in r²SCAN, electronic permittivities of main-group and closed-shell compounds were typically 4% too high (65 crystals), and static ones under 20 were 4% off (85, mostly measured at room temperature)."}, "notes": ["The indices and the reflectance, at normal incidence, hold well below the gap and above the vibrations, and the polarisability is by Clausius and Mossotti's relation. A single permittivity is a mean over directions, and the single index and the reflectance follow from the mean electronic permittivity. The principal indices are listed lowest first, and the birefringence is their spread.", "Tensors have x along a and y in the plane of a and b, and a Born tensor is that of the atom at its site's listed position, with a row for each direction of the field. An element's sites are numbered in the structure's order.", "The listed frequencies are harmonic, at Γ and transverse, with each degenerate set given once. Stability away from Γ wasn't calculated.", "The static permittivity is for a cell that keeps its shape, so it leaves out any part from a piezoelectric strain.", "The remaining notes are on the crystal's structure and ground state.", "The gap in r²SCAN is typically 20 to 30% too narrow, by our tests."], "structure": {"cell": {"a": 4.978, "c": 8.618}, "sites": [["Ca", "1a", 0, 0, 0], ["Ca", "2d", "1/3", "2/3", 0.3347], ["C", "1b", 0, 0, 0.5], ["C", "2d", "1/3", "2/3", 0.8296], ["O", "3f", 0.7417, 0, 0.5], ["O", "6g", 0.077, 0.4063, 0.8297]], "relaxed_in": "r²SCAN", "starting_structure": "a calculated one from the Materials Project"}, "values": {"static_permittivity": 8.49, "electronic_permittivity": 2.62, "ionic_permittivity": 5.87, "refractive_index": 1.62, "principal_refractive_indices": [1.504, 1.672, 1.672], "birefringence": 0.168, "reflectance_below_the_gap": 0.056, "electronic_polarisability_Å3_per_formula_unit": 5.15, "static_permittivity_tensor": [[8.88, 0, 0], [0, 8.88, 0], [0, 0, 7.71]], "electronic_permittivity_tensor": [[2.79, 0, 0], [0, 2.79, 0], [0, 0, 2.26]], "born_charges_e": [{"site": "Ca1", "mean": 2.45, "tensor": [[2.45, 0, 0], [0, 2.45, 0], [0, 0, 2.46]]}, {"site": "Ca2", "mean": 2.45, "tensor": [[2.48, 0.2, 0], [-0.2, 2.48, 0], [0, 0, 2.38]]}, {"site": "C1", "mean": 2.26, "tensor": [[3.24, 0, 0], [0, 3.24, 0], [0, 0, 0.32]]}, {"site": "C2", "mean": 2.24, "tensor": [[3.23, 0.08, 0], [-0.08, 3.23, 0], [0, 0, 0.28]]}, {"site": "O1", "mean": -1.57, "tensor": [[-2.58, 0, 0], [0, -1.24, -0.21], [0, -0.2, -0.9]]}, {"site": "O2", "mean": -1.56, "tensor": [[-1.56, -0.6, -0.15], [-0.56, -2.24, 0.09], [-0.17, 0.11, -0.9]]}], "infrared_active_frequencies_cm-1": [73, 95, 117, 158, 162, 182, 203, 228, 270, 296, 306, 310, 363, 707, 709, 710, 860, 868, 1093, 1410, 1432, 1441], "permittivity_that_each_adds": [0.81, 1.22, 0.21, 0.9, 0.0, 0.16, 0.3, 0.0, 0.28, 0.44, 0.57, 0.54, 0.0, 0.0, 0.0, 0.0, 0.02, 0.0, 0.0, 0.36, 0.03, 0.01], "other_optical_frequencies_cm-1": [162, 228, 364, 869, 1093, 1096], "highest_polar_longitudinal_frequency_cm-1": 1560}, "measured": ["Measured on CaCO3 (calcite, R-3c): electronic permittivity 2.683 (in the basal plane, extrapolated from visible refractive index, refractive index dispersion).", "Measured on CaCO3 (R-3c): electronic permittivity 2.17 (along c, infrared reflectance).", "Measured on CaCO3 (calcite, R-3c): electronic permittivity 2.182 (along c, extrapolated from visible refractive index, refractive index dispersion).", "Measured on CaCO3 (Pnma): highest zone-centre phonon 1575 cm⁻¹ (298 K, Raman spectroscopy).", "Measured on CaCO3 (calcite): refractive index 1.658 (at 589 nm, one index of a birefringent crystal).", "Measured on CaCO3 (calcite, R-3c): size of the birefringence 0.172 (at 589 nm).", "Measured on CaCO3 (calcite, R-3c): size of the birefringence 0.17 (single crystal, visible light).", "Measured on CaCO3 (calcite, R-3c): static permittivity 8 (300 K).", "Measured on CaCO3 (calcite, R-3c): static permittivity 8."], "ground_state": {"method": "r²SCAN", "program": "dft", "energy_above_hull_meV_per_atom": 8, "magnetic_order": "none"}, "notes_on_the_results": {"notes": ["Of the 5.87 that the ions add to the mean permittivity, 1.22 comes from the vibration at 95 cm⁻¹ (kinetic energy 80% O and 18% Ca), 0.90 from that at 158 cm⁻¹ (76% O and 15% Ca) and 0.81 from that at 73 cm⁻¹ (73% O and 18% Ca). The polar vibrations' mean frequency, weighted by what each adds and taken over inverse squares, is 126 cm⁻¹.", "The lowest optical vibration's kinetic energy is 73% O and 18% Ca, and the highest one's 74% C and 26% O.", "The remaining notes are on the crystal's structure and ground state.", "The crystal's relaxation began in space group C2 with 15 atoms in the primitive cell, and ended within 0.03 Å of the higher symmetry of space group P321.", "The crystal lies 8 meV per atom above another structure of this formula, a measured one (COD 9000965) in space group R-3c."]}, "run_times": {"this_property": ["r²SCAN DFPT Γ-point phonons, permittivity and Born charges with their ground state (15 atoms, 48 k-points, further k-points of its own for the field's response): 29 s on 16 vCPUs (AMD EPYC)."]}}